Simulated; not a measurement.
{"formula": "CaBPO5", "space_group": "P3_121", "property": "surface energy and band edges", "of": {"face": "(1 0 -1 0)", "termination": "O (out of CaO), with O at 0.79 Å, P at 1.06 Å, Ca (out of CaO) at 1.18 Å and O at 1.45 Å beneath it as cut"}, "method": {"name": "r²SCAN on a slab, with HSE06 for the band edges that are marked so", "program": "dft", "known_error": "In our tests on ten faces, ionisation energies were on average 0.4 eV off in HSE06 and 0.8 in r²SCAN, and up to 1.1 and 1.7 too low (MgO), and seven faces' affinities 0.3 and 0.4 eV off on average, and up to 0.9 and 1.2; the surface energy is untested."}, "notes": ["The band edges are the crystal's own, and leave out the face's states in the gap.", "The cut isn't flat, but goes round some atoms.", "The cut breaks 18.0 Ca–O (2.32 to 2.57 Å) bonds per nm², for the two new faces together.", "The slab is bare and stoichiometric. A learned potential (PET-OMat) chose its cut and starting positions, from which r²SCAN relaxed it, with its middle held. A reconstruction may have been missed.", "The remaining notes are on the crystal's structure and ground state.", "The gap in r²SCAN is typically 20 to 30% too narrow, by our tests."], "caution": "Some of these results are doubtful; see the notes after them.", "values": {"surface_energy_J_per_m2": 0.73, "ionisation_energy_eV": 7.27, "electron_affinity_eV": 1.05, "ionisation_energy_hse06_eV": 8.13, "electron_affinity_hse06_eV": 0.75, "gap_at_face_eV": 5.71, "empty_surface_states_below_conduction_bottom_eV": 0.51, "tensile_surface_stress_averaged_over_directions_N_per_m": 2.0, "outer_atoms_move_out_from_slab_middle_A": {"O": -0.23}}, "structure": {"cell": {"a": 6.623, "c": 6.723}, "sites": [["Ca", "3a", 0.3982, 0, "1/3"], ["B", "3a", 0.8977, 0, "1/3"], ["P", "3b", 0.4186, 0, "5/6"], ["O", "3b", 0.9521, 0, "5/6"], ["O", "6c", 0.1368, 0.6033, 0.3193], ["O", "6c", 0.158, 0.3502, 0.0403]], "relaxed_in": "r²SCAN", "starting_structure": "a calculated one from the Materials Project", "slab": {"atoms": 72, "thickness_A": 17.2, "surface_cell": {"a": 6.62, "b": 6.72, "gamma": 90.0}}}, "ground_state": {"method": "r²SCAN", "program": "dft", "energy_above_hull_meV_per_atom": 0, "magnetic_order": "none"}, "notes_on_the_results": {"notes": ["The surface energy isn't converged with thickness: a thinner slab gives 0.81 J/m².", "Relaxed in a learned potential, the crystal itself gains a little by distorting, which may have lowered this surface energy by up to 0.05 J/m².", "The gap is wider than any in our tests, so the band edges may be off by more than in those.", "The surface stress isn't converged with thickness: a thinner slab gives 1.4 N/m."]}, "run_times": {"this_property": ["The learned potential PET-OMat, first guess at the structure, which DFT may not use (24 atoms): 8 s on 4 vCPUs (Intel Xeon).", "The learned potential PET-OMat, screening and relaxations of candidate slabs, 5 runs (at most 128 atoms): from 3.3 min (1 face) to 23 min (12 faces) on 16 vCPUs, summing to 40 min.", "r²SCAN relaxation in a fixed cell, 4 runs (cell with vacuum, 8 steps): from 26 s (48 atoms, 9 k-points) to 2.1 min (144 atoms, 6 k-points) on 16 vCPUs (AMD EPYC), summing to 4.6 min.", "r²SCAN single point, 14 runs: from 14 s (96 atoms, 2 k-points, cell with vacuum) to 18 min (192 atoms, 36 k-points, cell with vacuum) on 16 vCPUs (AMD EPYC), summing to 42 min.", "r²SCAN single point, 6 runs: from 16 s (24 atoms, 48 k-points) to 31 s (24 atoms, 72 k-points) on 4 vCPUs (AMD EPYC), summing to 2.5 min.", "r²SCAN single point with band energies, 2 runs (cell with vacuum): 71 s (72 atoms, 12 k-points, bands at 16 k-points) and 4.4 min (144 atoms, 8 k-points, bands at 14 k-points) on 16 vCPUs (AMD EPYC).", "r²SCAN single point with band energies, 2 runs (24 atoms, bands at 1 k-point): 10 s (3×3×3 k-mesh) and 10 s (36 k-points) on 4 vCPUs (AMD EPYC).", "HSE06 single point (24 atoms, 3×3×3 k-mesh): 14 s on 16 vCPUs (AMD EPYC).", "HSE06 single point, 2 runs (cell with vacuum): 6.3 min (48 atoms, 4 k-points) and 58 min (96 atoms, 2 k-points) on 16 vCPUs (AMD EPYC).", "Together these used 42 vCPU-hours.", "These runs were for 5 cuts of its faces together."]}}